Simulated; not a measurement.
{"formula": "Y3Co3Al", "space_group": "Cmcm", "property": "orbital make-up of the electronic states", "method": {"name": "r²SCAN, with Löwdin's projections of the states", "program": "our DFT code", "known_error": "In our tests on 61 crystals, our DFT code and VASP agreed within 0.05 eV on a centre and 1 point on a share nine times in ten, but another choice of orbitals often changes a share by 10 to 60% of itself, and typically moves a centre by 0.1 eV, or by 0.3 for an early metal's d and 0.7 for a metal's p."}, "notes": ["Our DFT code projects the states on free atoms' orbitals, made orthogonal by Löwdin's method, and our own script averages over energy, so counts and shares are approximate.", "A shell's centre is the mean energy of the middle 80% of its filled states, over all its element's atoms, and its marks are the means around their 10% and 90% points. Its count includes its share of the bonds, so a formally empty shell has one too.", "Energies are from the Fermi level, and states are counted down to −12 eV, or −17 for Y 4d and Al 3p. A shell may have gaps between its marks, so its centre is a mean and needn't be a level. Weight in a distant band can pull a mark far out, and the centre too.", "Densities of states are of both spins, and are converged to about 5%, except beside narrow peaks and in dips. Those at the Fermi level are averaged over about 0.1 eV, so beside a steep edge they take in its tail.", "The rest of the states lies in shells that aren't named, such as most elements' outer s, or in no orbital, as between the atoms. Most metals' empty p shells aren't projected on, so their neighbours' counts and shares take in part of that weight.", "The d shell of Y is wide enough to take in part of the neighbours' states, so its weight in the filled states and at the Fermi level can be too high.", "The remaining notes are on the crystal's structure and ground state.", "r²SCAN puts the magnetic metals Cr, Fe and Co too low in energy beside many of their compounds, so one that has been made can seem unstable, most of all where that element is among its competing phases.", "r²SCAN can give a metal moments that are too large, or that the real one lacks, and can choose the wrong order."], "structure": {"cell": {"a": 4.238, "b": 10.191, "c": 12.651}, "sites": [["Y", "4c", 0, -0.012, 0.25], ["Y", "8f", 0, 0.2765, 0.1062], ["Co", "4c", 0, 0.6689, 0.25], ["Co", "8f", 0, 0.4325, 0.5864], ["Al", "4a", 0, 0, 0]], "relaxed_in": "r²SCAN", "starting_structure": "a calculated one from the Alexandria database"}, "values": {"filled_shells": {"Y 4d": {"electrons_per_atom": 2.1, "centre_eV": -1.88, "lower_mark_eV": -4.1, "upper_mark_eV": -0.4}, "Co 3d": {"electrons_per_atom": 7.9, "centre_eV": -2.02, "lower_mark_eV": -3.4, "upper_mark_eV": -0.7}, "Al 3p": {"electrons_per_atom": 2.5, "centre_eV": -2.47, "lower_mark_eV": -4.6, "upper_mark_eV": -0.4}}, "states_at_the_fermi_level_per_eV_per_atom": 0.54, "mean_states_per_eV_per_atom_in_ranges_from_the_fermi_level": {"−1.5 to 0 eV": 1.08, "−0.3 to 0 eV": 0.73, "0 to 0.3 eV": 0.45, "0 to 1.5 eV": 1.0}, "shares_at_the_fermi_level_percent": {"Y 4d": 37, "Co 3d": 33, "Al 3p": 14, "the rest": 17}, "states_at_the_fermi_level_per_eV_per_atom_of_its_element": {"Y 4d": 0.46, "Co 3d": 0.41, "Al 3p": 0.52}}, "ground_state": {"method": "r²SCAN", "program": "our DFT code", "energy_above_hull_meV_per_atom": 7, "magnetic_order": "ferromagnetic"}, "notes_on_the_results": {"notes": ["Within 1.5 eV of the Fermi level the density of states, per eV and atom and averaged over about 0.1 eV, is highest (1.59) at −0.85 eV. Within 1.5 eV of the Fermi level it is lowest (0.43) at +0.15 eV."]}, "run_times": {"this_property": ["Our DFT code, r²SCAN single point with density of states (14 atoms, 243 k-points, 1,734-point k-mesh for the density of states, spin-polarised): 2.0 min on 16 vCPUs (AMD EPYC)."]}}